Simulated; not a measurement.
{"formula": "ScAuAl", "space_group": "P-62m", "property": "optical response and colour of a metal", "method": {"name": "r²SCAN", "program": "dft", "known_error": "In our tests on 21 metals, its reflectance near 633 nm missed the measured one by 4 percentage points in the median, but by 19 to 28 in copper, TiN and AuAl₂, and in an earlier test by 38 in VN."}, "notes": ["The spectrum is that of independent particles, without local fields or spin–orbit coupling. The free electrons' damping isn't calculated, but taken as 0.1 eV. The transitions between bands are smeared by 0.1 eV, and their lifetimes, which would smooth peaks and dips, are left out.", "A reflectance is a flat surface's at normal incidence, and the colour is that of its mirror reflection in daylight. They and ε are means over polarisations. The film is free-standing and has that mean ε, and the sunlight is AM1.5G. The sphere is far smaller than the wavelength, and a value for a range is a mean over photon energy.", "r²SCAN puts the filled d bands of Au too high, so any transitions from them begin too low, in a true metal by some tenths of an eV.", "The lowest plasmon is taken as the first energy at which ε₁ rises through zero with an ε₂ under 2, or under 5 if that zero is sharp. The strongest peak of energy loss can lie far higher. Over 8 eV ε₁ often grazes zero, so the plasmon can be many eV wide, and another zero could have counted. Its energy hasn't been tested against measurement."], "structure": {"cell": {"a": 7.081, "c": 3.824}, "sites": [["Sc", "3f", 0.41, 0, 0], ["Au", "1a", 0, 0, 0], ["Au", "2d", "1/3", "2/3", 0.5], ["Al", "3g", 0.747, 0, 0.5]], "relaxed_in": "r²SCAN", "starting_structure": "a calculated one from the Open Quantum Materials Database"}, "values": {"unscreened_plasma_energy_of_free_electrons_eV": 3.9, "least_unscreened_plasma_energy_over_polarisations_eV": 2.54, "polarisation_of_plasmon_and_onset": "along c", "lowest_plasmon_eV": 12.81, "interband_onset_eV": null, "reflectance_percent": {"450 nm": 50, "550 nm": 53, "633 nm": 54, "650 nm": 55}, "permittivity_at_633_nm": {"ε1": -1.2, "ε2": 19}, "interband_ε2": {"0.5 eV": 14, "0.75 eV": 21, "1 eV": 31, "1.25 eV": 42, "1.5 eV": 29, "2 eV": 19, "3 eV": 12, "5 eV": 6.6}, "plasmonic_quality_−ε1/ε2_at_633_nm": 0.06, "colour_CIELAB": {"L*": 78, "a*": -1, "b*": 2, "C*": 3}, "sunlight_absorbed_by_an_opaque_piece_percent": 42, "daylight_through_a_10_nm_film_percent": 24, "width_of_hyperbolic_range_eV": 0.2, "absorption_of_a_small_sphere_in_water_um2_per_um3": {"400 to 700 nm": 17, "700 to 1350 nm": 4.6}, "mean_interband_ε2_from_800_to_2500_nm": 29}, "ground_state": {"method": "r²SCAN", "program": "dft", "energy_above_hull_meV_per_atom": 0, "magnetic_order": "none"}, "notes_on_the_results": {"notes": ["The free electrons' plasma energy is 3.90 eV (2.5 across c and 5.7 along c). The plasmon is given for light polarised along c, where the crystal conducts best. That polarisation's ε₁ first rises through zero at 2.07 eV, but with an ε₂ of 16 that is too damped to count as a plasmon. The lowest zero that is sharp, or has little loss, is the plasmon at 12.81 eV.", "Up to 8 eV, the mean ε₂ of the transitions between bands has local peaks of 43 at 1.2 eV and 8.6 at 5.9 eV. For light polarised along c, the ε₂ of the transitions between bands is already over 1 at 0.3 eV, the lowest energy that is looked at, so no onset is given. A clear window, in which it stays under 1 just above the plasmon, is looked for only where the plasmon lies under 5 eV.", "At 633 nm, depending on the polarisation, it reflects 56% across c and 50% along c, a contrast of 5 points by the unrounded values.", "Between 0.5 and 5 eV, a small sphere of it in water absorbs with its most prominent peak at 4.86 eV, where its cross-section for each volume is 74 μm² per μm³ and ε is −2.0 + 6.1i for the polarisation that absorbs most. The sphere's plasmon needs ε₁ near −3.5 and a small ε₂.", "From 0.56 eV to 0.76 eV the crystal is hyperbolic: ε₁ is negative for one polarisation and positive for another, and in both larger in size than ε₂. The loss matters least at 0.71 eV, where ε is 28 + 23i across c and −34 + 28i along c. Its lower end is set by the positive ε₁, and just beyond it ε is 22 + 22i across c. Its upper end is set by the negative ε₁, and just beyond it ε is −27 + 28i along c."]}, "run_times": {"this_property": ["r²SCAN single point with independent-particle optics (9 atoms, 396 k-points, 115 bands, k·p interpolation between the k-points): 70 s on 4 vCPUs (AMD EPYC)."]}}